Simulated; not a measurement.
{"formula": "Ag2CuSb", "space_group": "P4/mmm", "property": "plasma frequency and Fermi velocity", "method": {"name": "r²SCAN", "program": "The DFT code and BoltzTraP2 26.3.1", "known_error": "In our tests on 28 metals, its plasma frequencies missed the measured ones by 13% in the median and were mostly too high, most of all in the magnets Fe and FeSn, at 1.7 and 2.6 times the measured."}, "notes": ["BoltzTraP2 interpolated the bands from 648 irreducible k-points. The sums over the Fermi surface are at 300 K, without spin–orbit coupling. The plasma frequency is Drude's, unscreened. All electrons are taken to have one mean free path λ, which isn't calculated. Correlations that make electrons heavier are left out."], "values": {"plasma_frequency_eV": 7.25, "rms_fermi_velocity_1e5_m_per_s": 11.4, "resistivity_times_mean_free_path_1e-16_ohm_m2": 10.9, "lowest_plasma_frequency_eV": 7.07, "highest_plasma_frequency_eV": 7.33, "resistivity_times_mean_free_path_along_best_axis_1e-16_ohm_m2": 10.6, "resistivity_times_mean_free_path_along_worst_axis_1e-16_ohm_m2": 11.5}, "structure": {"cell": {"a": 4.056, "c": 4.322}, "sites": [["Ag", "2e", 0, 0.5, 0.5], ["Cu", "1a", 0, 0, 0], ["Sb", "1c", 0.5, 0.5, 0]], "relaxed_in": "r²SCAN", "starting_structure": "a calculated one from the Alexandria database"}, "ground_state": {"method": "r²SCAN", "program": "dft", "energy_above_hull_meV_per_atom": 131, "magnetic_order": "none"}, "notes_on_the_results": {"notes": ["The plasma frequency is 7.33 eV in the ab plane and 7.07 along c, with a root mean square of 7.25. On their own k-mesh, these sums have 0.27 states per eV and atom at the Fermi level.", "The resistivity times λ is 10.6 × 10⁻¹⁶ Ω m² in the ab plane and 11.5 along c, with a harmonic mean of 10.9."]}, "run_times": {"this_property": ["r²SCAN single point with band energies, 5 runs (4 atoms, 588 k-points): from 11 s (bands at 270 k-points) to 23 s (bands at 648 k-points) on 4 vCPUs (Intel Xeon), summing to 86 s.", "BoltzTraP2, band interpolation and Boltzmann transport, 3 runs (4 atoms, 3 bands): from 8 s (112 irreducible k-points) to 11 s (648 irreducible k-points) on 4 vCPUs (AMD EPYC), summing to 30 s.", "Together these used 7.7 vCPU-minutes."]}}